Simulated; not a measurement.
{"formula": "C18H14ClF3O2", "space_group": "P2_1", "property": "Bader charges", "method": {"name": "r²SCAN+rVV10, with Bader's analysis of the density", "program": "our DFT code", "known_error": "In our tests on over 100 crystals, our DFT code's and VASP's mean charges of an element differed by 0.01 e in the median, and by about 0.3 e at most, in perchlorates, where our DFT code's match a calculation with all the electrons."}, "notes": ["Sites are numbered by element in the order of the structure's list, and are given only where an element's atoms differ by 0.05 e or more.", "A Bader charge is not an oxidation state: in a salt it's usually smaller, and in an alloy it also counts how the atoms share the space.", "Our own script averages the atoms' charges, and gives any maximum of the density on a bond between two like atoms of a non-metal or metalloid to those atoms.", "The remaining notes are on the crystal's structure and ground state.", "In a crystal of molecules, the gap in r²SCAN+rVV10 was typically 35 to 45% narrower than by G₀W₀ in our tests."], "values": {"mean_charges_e": {"C": 0.21, "H": 0.06, "O": -1.13, "Cl": -0.24, "F": -0.68}, "charges_of_unlike_sites_e": {"C1": -0.02, "C2": 0.44, "C3": 1.89, "C4": -0.04, "C5": 0.03, "C6": 0.01, "C7": -0.03, "C8": 1.62, "C9": -0.04, "C10": -0.03, "C11": -0.02, "C12": 0.03, "C13": -0.02, "C14": 0.0, "C15": -0.04, "C16": 0.02, "C17": -0.02, "C18": -0.04, "H1": 0.08, "H2": 0.06, "H3": 0.05, "H4": 0.09, "H5": 0.02, "H6": 0.06, "H7": 0.03, "H8": 0.06, "H9": 0.05, "H10": 0.08, "H11": 0.02, "H12": 0.09, "H13": 0.05, "H14": 0.04, "O1": -1.05, "O2": -1.21}, "mean_basin_volumes_Å3": {"C": 9.5, "H": 6.7, "O": 16.0, "Cl": 30.7, "F": 15.0}}, "structure": {"cell": {"a": 6.119, "b": 7.292, "c": 17.195, "beta": 94.47}, "sites": [["C", "2a", 0.0061, 0, 0.4324], ["C", "2a", -0.0057, 0.4675, 0.7133], ["C", "2a", 0.0529, 0.7857, 0.2469], ["C", "2a", 0.0732, 0.6329, 0.9158], ["C", "2a", 0.0865, 0.6278, 0.7688], ["C", "2a", 0.0961, 0.4834, 0.4986], ["C", "2a", 0.0979, 0.4397, 0.638], ["C", "2a", 0.1477, 0.1955, 0.2424], ["C", "2a", 0.1734, 0.6042, 0.9903], ["C", "2a", 0.182, 0.5872, 0.8503], ["C", "2a", 0.2319, 0.7603, 0.7269], ["C", "2a", 0.3037, 0.4056, 0.5007], ["C", "2a", 0.3065, 0.3618, 0.6387], ["C", "2a", 0.3842, 0.531, 0.0013], ["C", "2a", 0.3912, 0.5107, 0.8609], ["C", "2a", 0.4099, 0.3443, 0.5702], ["C", "2a", 0.4976, 0.5052, 0.0809], ["C", "2a", 0.4901, 0.4829, 0.9351], ["H", "2a", 0.0154, 0.5311, 0.4439], ["H", "2a", 0.0885, 0.1946, 0.0908], ["H", "2a", 0.0873, 0.6428, 0.0407], ["H", "2a", 0.1671, 0.062, 0.4332], ["H", "2a", 0.154, 0.8024, 0.6703], ["H", "2a", 0.2635, 0.8808, 0.7633], ["H", "2a", 0.4091, 0.5714, 0.1258], ["H", "2a", 0.3883, 0.6961, 0.7177], ["H", "2a", 0.3463, 0.9249, 0.0577], ["H", "2a", 0.3919, 0.3156, 0.6927], ["H", "2a", 0.3362, 0.061, 0.9166], ["H", "2a", 0.4283, 0.7844, 0.4292], ["H", "2a", 0.4882, 0.8597, 0.9044], ["H", "2a", 0.4791, 0.4748, 0.8107], ["O", "2a", 0.2168, 0.0626, 0.2963], ["O", "2a", 0.2541, 0.319, 0.2208], ["Cl", "2a", 0.4341, 0.3811, 0.4153], ["F", "2a", 0.1302, 0.1929, 0.7753], ["F", "2a", 0.1635, 0.8112, 0.1833], ["F", "2a", 0.1777, 0.6786, 0.2961]], "relaxed_in": "r²SCAN+rVV10", "starting_structure": "a measured one from the Crystallography Open Database"}, "ground_state": {"method": "r²SCAN+rVV10", "program": "our DFT code", "energy_above_hull_meV_per_atom": 232, "magnetic_order": "none"}, "notes_on_the_results": {"notes": ["The basins leave out 3% of the cell, where the density is under 0.001 electrons per bohr³.", "The remaining notes are on the crystal's structure and ground state.", "Its volume ends 6% smaller than in the measured structure from which it began. The calculation leaves out thermal and zero-point expansion."]}, "run_times": {"this_property": ["Our DFT code, r²SCAN+rVV10 single point with Bader charges (76 atoms, 60 k-points): 72 s on 16 vCPUs (Intel Xeon)."]}}